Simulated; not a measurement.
{"formula": "Na2LiPSe4", "space_group": "I-4", "property": "relaxed structure and formation energy", "method": {"name": "r²SCAN+rVV10", "program": "dft"}, "notes": ["A learned potential took the relaxation's first steps, and DFT finished it. No distortion of lower symmetry was looked for, except any that an order of spins or orbitals brings, so the crystal may be unstable against one.", "The hull is built from a list of measured and predicted phases of these elements, in the same method. Most of those were relaxed by a learned potential and then loosely by DFT, which in a few left the potential's cell as it was.", "A label such as Na1 counts that element's sites, in the structure's order.", "The formation energy is relative to bcc Na, bcc Li, black P (measured enthalpies usually start from red P or else from white P, which lies higher) and trigonal Se.", "Our list of phases has no other structure of this formula, so none was compared.", "The gap in r²SCAN+rVV10 is typically 20 to 30% too narrow, by our tests."], "structure": {"cell": {"a": 7.107, "c": 7.682}, "sites": [["Na", "2a", 0, 0, 0], ["Na", "2c", 0, 0.5, 0.25], ["Li", "2b", 0, 0, 0.5], ["P", "2d", 0, 0.5, 0.75], ["Se", "8g", 0.1641, 0.3001, 0.5895]], "relaxed_in": "r²SCAN+rVV10", "before_relaxation": {"source": "a calculated one from the Alexandria database", "space_group": "I-4", "cell": {"a": 7.213, "c": 7.827}, "sites": [["Na", "2a", 0, 0, 0], ["Na", "2c", 0, 0.5, 0.25], ["Li", "2b", 0, 0, 0.5], ["P", "2d", 0, 0.5, 0.75], ["Se", "8g", 0.1618, 0.3008, 0.5893]]}}, "values": {"formation_energy_eV_per_atom": -0.885, "energy_above_hull_meV_per_atom": 21, "cohesive_energy_eV_per_atom": 3.16, "band_gap_eV": 1.71, "gap_is_direct": true, "least_direct_gap_eV": 1.71, "density_g_per_cm3": 3.42, "volume_Å3_per_atom": 24.25, "magnetic_order": "none", "dimensions_of_bonding": 3, "is_polar": false, "nearest_neighbours_Å": {"P–Se": 2.21, "Li–Se": 2.53, "Na–Se": 2.86}, "neighbours": {"Na1": "4 Se at 2.86 Å [NaSe₄, with angles of 93 and 152°]", "Na2": "8 Se (4 at 3.19 and 4 at 3.43 Å) [NaSe₈ triangular dodecahedron]", "Li": "4 Se at 2.53 Å [LiSe₄, with angles of 94 and 148°]", "P": "4 Se at 2.21 Å", "Se": "1 P at 2.21 Å, 1 Li at 2.53 Å and 3 Na (1 at 2.86, 1 at 3.19 and 1 at 3.43 Å)"}, "shortest_distances_of_other_pairs_Å": {"Na–Li": 3.84, "Na–P": 3.84}, "lowest_mixture_of_other_formulas": [{"formula": "Na3PSe4", "space_group": "I-43m", "share_of_atoms": 0.5, "formation_energy_eV_per_atom": -0.903, "structure_is_from": "the Materials Project"}, {"formula": "NaLi2PSe4", "space_group": "I-42m", "share_of_atoms": 0.5, "formation_energy_eV_per_atom": -0.908, "structure_is_by_analogy": true}], "energy_above_that_mixture_meV_per_atom": 21}, "notes_on_the_results": {"notes": ["Through its 4 Se, Na1 shares edges with 4 Na, and corners with 4 Li and 4 P. Through its 8 Se, Na2 shares edges with 4 Na, 4 Li and 2 P, and corners with 8 Na and 4 P. Through its 4 Se, Li shares edges with 4 Na, and corners with 4 Na and 4 P. Through its 4 Se, P shares edges with 2 Na, and corners with 8 Na and 4 Li.", "No moments survive from a start with parallel spins.", "The band gap is direct, at the zone-boundary point k = (0, 0, 1). Here k is in the reciprocal axes of the conventional cell."], "on_the_method": {"known_error": "On compounds with a large volume per atom in our tests, it missed measured formation enthalpies by 0.06 eV per atom and volumes by 1.7% on average. Its competing phases and elements may have used any of our builds. Put on one zero, their energies agreed within 0.13 meV per atom in nine of ten, but about one magnetic run in fifty ended in another state."}}, "run_times": {"relaxation_and_ground_state": ["The learned potential PET-MAD, first guess at the structure, which DFT may not use (8 atoms): 15 s on 4 vCPUs (Intel Xeon).", "r²SCAN+rVV10 single point, 2 runs (8 atoms): 7 s (192 k-points) and 18 s (4×4×4 k-mesh, spin-polarised) on 4 vCPUs.", "r²SCAN+rVV10 relaxation (8 atoms, 4×4×4 k-mesh, 5 steps): 11 s on 4 vCPUs (AMD EPYC).", "r²SCAN+rVV10 single point with band energies, 2 runs (8 atoms, 4×4×4 k-mesh): 4 s (bands at 3 k-points) and 8 s (bands at 42 k-points) on 4 vCPUs (AMD EPYC).", "Together these used 4.2 vCPU-minutes."]}}